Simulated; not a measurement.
{"formula": "CaCoP", "space_group": "C2/m", "property": "Bader charges", "method": {"name": "r²SCAN, with Bader's analysis of the density", "program": "our DFT code", "known_error": "In our tests on over 100 crystals, our DFT code's and VASP's mean charges of an element differed by 0.01 e in the median, and by about 0.3 e at most, in perchlorates, where our DFT code's match a calculation with all the electrons."}, "notes": ["A Bader charge is not an oxidation state: in a salt it's usually smaller, and in an alloy it also counts how the atoms share the space.", "Our own script averages the atoms' charges, and gives any maximum of the density on a bond between two like atoms of a non-metal or metalloid to those atoms.", "Electrons between the atoms, as in an electride, count as an atom's unless the density has a maximum there.", "The remaining notes are on the crystal's structure and ground state.", "r²SCAN puts the magnetic metals Cr, Fe and Co too low in energy beside many of their compounds, so one that has been made can seem unstable, most of all where that element is among its competing phases."], "caution": "The crystal's structure or ground state is in some doubt; see the notes after the results.", "values": {"mean_charges_e": {"Ca": 1.39, "Co": -0.33, "P": -1.07}, "mean_basin_volumes_Å3": {"Ca": 14.2, "Co": 16.0, "P": 24.8}}, "structure": {"cell": {"a": 10.537, "b": 3.893, "c": 5.571, "beta": 105.87}, "sites": [["Ca", "4i", 0.1076, 0, 0.3068], ["Co", "4i", 0.2055, 0, 0.8635], ["P", "4i", 0.3756, 0, 0.2027]], "relaxed_in": "r²SCAN", "starting_structure": "a calculated one from the Alexandria database"}, "ground_state": {"method": "r²SCAN", "program": "our DFT code", "energy_above_hull_meV_per_atom": 144, "magnetic_order": "none"}, "notes_on_the_results": {"notes": ["The remaining notes are on the crystal's structure and ground state.", "Another structure of this formula, one from Alexandria in space group P4/nmm, lies 56 meV per atom below the crystal."]}, "run_times": {"this_property": ["Our DFT code, r²SCAN single point with Bader charges (6 atoms, 972 k-points): 14 s on 16 vCPUs (Intel Xeon)."]}}